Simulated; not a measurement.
{"formula": "Mg3Ag3Ga2", "space_group": "P-62m", "property": "relaxed structure and formation energy", "method": {"name": "r²SCAN", "program": "dft", "known_error": "On alloys and other crystals with few anions or none in our tests, it missed measured formation enthalpies by 0.05 eV per atom and volumes by 1.5% on average. Its competing phases and elements may have used any of our builds. Put on one zero, their energies agreed within 0.13 meV per atom in nine of ten, but about one magnetic run in fifty ended in another state."}, "notes": ["A learned potential took the relaxation's first steps, and DFT finished it. No distortion of lower symmetry was looked for, except any that an order of spins or orbitals brings, so the crystal may be unstable against one.", "The hull is built from a list of measured and predicted phases of these elements, in the same method. Most of those were relaxed by a learned potential and then loosely by DFT, which in a few left the potential's cell as it was.", "In our tests the cohesive energies of 22 transition metals missed by 0.4 eV per atom on average, and a compound carries its elements' errors in proportion.", "The states at the Fermi level are averaged over about 0.1 eV.", "The formation energy is relative to hcp Mg, fcc Ag and α-Ga.", "Our list of phases has no other structure of this formula, so none was compared."], "values": {"formation_energy_eV_per_atom": -0.108, "energy_above_hull_meV_per_atom": 62, "cohesive_energy_eV_per_atom": 2.54, "band_gap_eV": 0.0, "states_at_fermi_level_per_eV_per_atom": 0.23, "unenhanced_sommerfeld_coefficient_mJ_per_K2_per_mol_of_atoms": 0.55, "density_g_per_cm3": 6.09, "volume_Å3_per_atom": 18.27, "magnetic_order": "none", "dimensions_of_bonding": 3, "is_polar": false, "nearest_neighbours_Å": {"Ag–Ga": 2.76, "Mg–Ga": 2.78}, "neighbours": {"Mg": "4 Ga at 2.78 Å and 6 Ag (4 at 2.90 and 2 at 3.17 Å)", "Ag": "2 Ga at 2.76 Å, 6 Mg (4 at 2.90 and 2 at 3.17 Å) and 4 Ag (2 at 2.95 and 2 at 3.35 Å)", "Ga": "3 Ag at 2.76 Å and 6 Mg at 2.78 Å"}, "shortest_distances_of_other_pairs_Å": {"Mg–Mg": 3.35, "Ga–Ga": 3.35}, "lowest_mixture_of_other_formulas": [{"formula": "MgAgGa", "space_group": "P-62m", "share_of_atoms": 0.75, "formation_energy_eV_per_atom": -0.156, "structure_is_by_analogy": true}, {"formula": "MgAg", "space_group": "Pm-3m", "share_of_atoms": 0.25, "formation_energy_eV_per_atom": -0.211, "structure_is_from": "the Materials Project"}], "energy_above_that_mixture_meV_per_atom": 62}, "structure": {"cell": {"a": 7.095, "c": 3.353}, "sites": [["Mg", "3f", 0.3809, 0, 0], ["Ag", "3g", 0.7599, 0, 0.5], ["Ga", "2d", "1/3", "2/3", 0.5]], "relaxed_in": "r²SCAN", "before_relaxation": {"source": "a calculated one from the Alexandria database", "space_group": "P-62m", "cell": {"a": 7.14, "c": 3.423}, "sites": [["Mg", "3f", 0.3766, 0, 0], ["Ag", "3g", 0.7577, 0, 0.5], ["Ga", "2d", "1/3", "2/3", 0.5]]}}, "notes_on_the_results": {"notes": ["No lower state came from starting with parallel spins."]}, "run_times": {"relaxation_and_ground_state": ["The learned potential PET-MAD, first guess at the structure, which DFT may not use (8 atoms): 13 s on 4 vCPUs (Intel Xeon).", "r²SCAN single point, 5 runs (8 atoms): from 9 s (275 k-points, light settings) to 19 s (735 k-points) on 4 vCPUs (AMD EPYC), summing to 68 s.", "r²SCAN relaxation (8 atoms, 297 k-points, 5 steps): 23 s on 4 vCPUs (AMD EPYC).", "r²SCAN relaxation (8 atoms, 735 k-points, 5 steps): 11 s on 16 vCPUs (AMD EPYC).", "r²SCAN single point with band energies (8 atoms, 432 k-points, bands at 162 k-points): 26 s on 4 vCPUs (AMD EPYC).", "Together these used 12 vCPU-minutes."]}}